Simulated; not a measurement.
{"formula": "ZnCr2O4", "space_group": "Fd-3m", "property": "the elastic constants, and the bulk, shear and Young's moduli, in HSE06+D3", "method": {"name": "small strains in HSE06, starting from the crystal as relaxed in HSE06+D3", "program": "dft", "run_in": "HSE06+D3", "as_run": ["The DFT code strained the relaxed crystal in HSE06+D3. Its stresses aren't corrected for its coarse k-mesh, since r²SCAN may not hold this insulator's state."], "in_general": "The crystal is relaxed in HSE06, with D3 dispersion if its ground state is in HSE06+D3 or has layers, chains or molecules, and strained slightly along each independent direction, in its magnetic order. Each cell's atoms are relaxed on a coarse k-mesh, and r²SCAN's change of stress on a fine one corrects for that, except in magnetic, correlated or nearly gapless insulators. The moduli are Hill's means at 0 K. The DFT code relaxes the crystal and each strained cell's atoms, and gives the stresses. Our own scripts combine them and fit the constants."}, "notes": ["The DFT code strained the relaxed crystal in HSE06+D3. Its stresses aren't corrected for its coarse k-mesh, since r²SCAN may not hold this insulator's state."], "structure": {"origin_choice": 2, "cell": {"a": 8.268}, "sites": [["Zn", "8a", 0.125, 0.125, 0.125], ["Cr", "16d", 0.5, 0.5, 0.5], ["O", "32e", 0.2615, 0.2615, 0.2615]], "relaxed_in": "HSE06+D3", "starting_structure": "a measured one from the Crystallography Open Database"}, "values": {"bulk_modulus_in_HSE06+D3_in_GPa": 209, "shear_modulus_in_HSE06+D3_in_GPa": 82, "Young's_modulus_in_HSE06+D3_in_GPa": 219}, "notes_on_the_results": {"notes": ["Elastic constants in GPa (atoms relaxed under strains of about 1%, averaged over magnetic domains): C₁₁ = 293, C₁₂ = 168, C₄₄ = 99.1.", "A polycrystal, by Hill's mean: bulk modulus 209 GPa, shear modulus 82.4 GPa, Young's modulus 219 GPa, Poisson's ratio 0.33."]}, "run_times": {"this_calculation": ["HSE06+D3 relaxation in a fixed cell for the elastic constants, 5 runs (28 atoms, 32 k-points, spin-polarised): from 12 min (2 steps) to 20 min (6 steps) on 16 vCPUs, summing to 76 min."]}}